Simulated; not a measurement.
{"material": "amorphous Si₉₁B₉ oxynitride with 90% N", "family": "silicate glasses and oxynitrides", "design": {"base": "Si", "second": "B", "second_percent": 9, "third": null, "third_percent": 0, "fourth": null, "fourth_percent": 0, "nitrogen": 90}, "nominal_atomic_percent": {"B": 3.83, "N": 51.67, "O": 5.74, "Si": 38.75}, "method": "One cell of this glass, which learned potentials quenched from the melt and DFT then relaxed. One cell's values scatter about the glass's. Springs kept the hot anions from pairing. So fast a quench leaves more disorder than a real glass has, and the composition may really crystallise or unmix. VASP then calculated the cells in r²SCAN+rVV10 at one k-point, without spin. A cell counts as relaxed if no force is over 0.15 eV/Å. A learned potential proposes how the ions follow a strain or a field, and directions in which it slides are pinned. That can leave one cell's modulus a fifth too high. The moduli are Voigt's averages, an upper bound. Neighbours are counted within 1.32 times the cation's usual distance to its three nearest anions, and their means are over the cations. The mean bond length averages each kind of bond's median. The formation energy is from the elements' crystals and molecules, whose runs had their own cutoff and k-meshes, with no correction. The electrons' responses are plain r²SCAN's. The spectrum is of independent electrons on a finer mesh, with the empty bands raised by HSE06's shift. Tauc's line is fitted where α is 30,000 to 200,000 per cm, and no gap is given where it ends well below the cells' lowest transitions. The index is at 633 nm, from ε∞ in a finite field, with that spectrum's dispersion.", "check_against_measurements": {"summary": "Against measurements on dense films and bulk glasses of oxides and oxynitrides, this method's mean error, and its root-mean-square error in a change, were: density 1% low and 5% (45 cases); Young's modulus 18% low and 21% (29 cases); index 1% high and 3% (34 cases); dielectric constant κ 3% low and 37% (76 cases); Tauc gap 13% low and 23% (31 cases, and 1 with no value). Over amorphous materials of all sorts, they were 1% high and 2% for 50 bond lengths, and 1% high and 13% for 53 coordination numbers. No formation energy or thermal conductivity was compared.", "properties": {"density": {"bar": "met", "least_change_taken_as_resolved": "12%"}, "Young's modulus": {"bar": "missed, with an error in a change of 21% (23% among films), against a bar of 11% and 64% for predicting no change", "least_change_taken_as_resolved": "26%"}, "refractive index": {"bar": "missed, with an error in a change of 4.1% among films, against a bar of 3.5% and 19% for predicting no change", "least_change_taken_as_resolved": "7%"}, "dielectric constant κ": {"bar": "missed, with an error in a change of 37% (45% among films), against a bar of 15% and 90% for predicting no change", "least_change_taken_as_resolved": "57%"}, "Tauc gap": {"bar": "missed, with an error in a change of 23%, against a bar of 9% and 39% for predicting no change", "least_change_taken_as_resolved": "26%"}, "mean bond length": {"bar": "missed, with an error in a change of 2.7% among films, against a bar of 2% and 22% for predicting no change", "least_change_taken_as_resolved": "4%"}, "mean coordination number": {"bar": "missed, with an error in a change of 13% (15% among films), against a bar of 10% and 69% for predicting no change", "least_change_taken_as_resolved": "17%"}}}, "caution": "Some of these results are doubtful; see the notes after them.", "atoms_in_the_cell": {"B": 4, "N": 54, "O": 5, "Si": 40}, "density_g_per_cm3": 2.91, "youngs_modulus_gpa": 219.061, "mean_coordination": 3.864, "mean_bond_length_angstrom": 1.716, "formation_energy_ev_per_atom": -1.129, "bulk_modulus_gpa": 139.086, "shear_modulus_gpa": 88.51, "hse06_gap_between_levels_at_gamma_ev": 0.168, "failures": ["It gave no response to a field. Its gap in r²SCAN is under 0.25 eV, which is too narrow for a finite field."], "structure_from_the_learned_potential": {"cubic_cell_side_angstrom": 10.448, "positions_angstrom": {"B": [[2.514, 0.975, 8.718], [5.035, 8.723, 9.78], [7.834, 6.289, 4.506], [6.945, 2.673, 9.066]], "N": [[2.437, 2.071, 9.742], [2.219, 3.028, 4.732], [6.966, 6.395, 10.209], [6.999, 3.949, 9.784], [1.947, 8.079, 2.74], [9.383, 9.362, 5.686], [6.989, 0.1, 1.997], [2.277, 6.998, 8.169], [5.558, 1.709, 0.692], [3.701, 9.061, 6.602], [8.741, 3.313, 7.023], [5.986, 4.921, 6.707], [7.447, 0.729, 6.2], [6.631, 8.535, 6.682], [2.602, 1.153, 7.142], [5.888, 9.126, 0.247], [0.48, 3.633, 1.005], [3.319, 3.662, 7.383], [5.524, 7.28, 2.059], [5.924, 2.681, 8.038], [8.658, 5.039, 1.395], [4.424, 8.308, 8.706], [7.126, 8.994, 4.052], [0.399, 5.111, 6.404], [0.343, 6.402, 1.123], [9.813, 9.815, 8.645], [6.402, 6.49, 4.435], [8.661, 2.199, 1.868], [2.315, 10.069, 9.19], [5.94, 2.667, 2.875], [7.285, 3.051, 5.1], [9.59, 10.114, 2.99], [3.198, 3.06, 2.11], [3.902, 10.192, 2.109], [3.156, 6.837, 0.495], [9.001, 6.517, 3.662], [4.81, 1.854, 5.638], [5.017, 4.721, 1.156], [7.848, 1.619, 9.26], [4.639, 4.239, 4.547], [4.579, 5.262, 9.003], [10.101, 1.469, 5.092], [9.642, 4.985, 9.233], [1.34, 9.206, 7.035], [10.222, 0.606, 0.254], [8.391, 5.548, 5.588], [8.227, 8.031, 1.579], [9.934, 3.768, 3.769], [1.817, 10.151, 4.507], [3.181, 5.694, 3.073], [4.233, 8.384, 4.172], [0.915, 1.679, 2.517], [2.138, 7.069, 5.472], [1.933, 4.818, 9.608]], "O": [[10.166, 7.356, 7.35], [0.953, 8.658, 0.315], [0.691, 3.044, 8.056], [5.344, 0.207, 7.88], [0.827, 5.705, 3.844]], "Si": [[5.301, 9.117, 7.392], [10.148, 8.963, 7.169], [8.206, 5.086, 10.166], [2.147, 3.409, 8.686], [10.382, 10.264, 4.552], [4.832, 3.02, 1.592], [9.929, 0.977, 1.896], [3.076, 6.048, 9.376], [5.223, 5.698, 5.382], [7.005, 1.774, 1.852], [9.226, 6.596, 1.985], [1.665, 7.505, 1.158], [1.121, 6.6, 6.849], [5.805, 5.112, 10.152], [3.206, 2.463, 6.138], [3.032, 9.372, 3.258], [8.054, 9.398, 2.683], [4.938, 4.099, 7.781], [4.214, 6.137, 1.764], [5.809, 7.9, 3.671], [8.536, 2.038, 5.791], [5.936, 1.365, 6.915], [0.647, 2.525, 4.099], [5.332, 0.047, 1.332], [0.461, 5.034, 0.022], [9.042, 0.642, 9.449], [6.717, 7.659, 0.871], [2.012, 6.723, 3.801], [0.715, 9.898, 9.827], [9.923, 5.305, 4.709], [2.345, 10.179, 6.15], [3.751, 7.581, 5.611], [10.057, 4.195, 7.654], [3.196, 4.022, 3.625], [2.691, 8.677, 8.105], [1.804, 2.538, 1.211], [5.715, 2.885, 4.523], [7.533, 4.293, 6.253], [9.515, 3.693, 2.084], [7.594, 9.471, 5.688]]}}, "structure_relaxed_by_dft": {"cubic_cell_side_angstrom": 10.456, "positions_angstrom": {"B": [[2.516, 0.982, 8.714], [5.054, 8.714, 9.791], [7.852, 6.307, 4.516], [6.939, 2.66, 9.09]], "N": [[2.435, 2.071, 9.747], [2.218, 3.038, 4.734], [6.971, 6.397, 10.213], [7.016, 3.944, 9.796], [1.927, 8.093, 2.736], [9.392, 9.38, 5.686], [6.993, 0.102, 2.001], [2.289, 6.993, 8.17], [5.546, 1.708, 0.721], [3.706, 9.055, 6.597], [8.746, 3.308, 7.044], [5.988, 4.938, 6.721], [7.444, 0.754, 6.196], [6.68, 8.572, 6.715], [2.594, 1.151, 7.136], [5.895, 9.123, 0.258], [0.478, 3.638, 1.015], [3.316, 3.667, 7.383], [5.547, 7.277, 2.077], [5.927, 2.69, 8.044], [8.653, 5.048, 1.417], [4.455, 8.313, 8.706], [7.141, 9.015, 4.051], [0.347, 5.148, 6.417], [0.351, 6.396, 1.14], [9.828, 9.851, 8.631], [6.417, 6.538, 4.474], [8.677, 2.198, 1.852], [2.31, 10.077, 9.173], [5.974, 2.693, 2.864], [7.291, 3.036, 5.107], [9.603, 10.132, 2.995], [3.201, 3.079, 2.117], [3.912, 10.197, 2.124], [3.16, 6.848, 0.5], [9.04, 6.533, 3.689], [4.809, 1.869, 5.637], [5.028, 4.739, 1.162], [7.804, 1.57, 9.279], [4.661, 4.257, 4.53], [4.574, 5.254, 9.023], [10.119, 1.47, 5.111], [9.645, 4.992, 9.253], [1.347, 9.19, 7.03], [10.232, 0.594, 0.255], [8.387, 5.477, 5.551], [8.246, 8.036, 1.585], [9.928, 3.75, 3.772], [1.82, 10.146, 4.513], [3.194, 5.719, 3.083], [4.225, 8.398, 4.177], [0.921, 1.684, 2.529], [2.116, 7.085, 5.468], [1.93, 4.822, 9.619]], "O": [[10.161, 7.374, 7.364], [0.951, 8.622, 0.252], [0.698, 3.065, 8.043], [5.338, 0.209, 7.864], [0.857, 5.647, 3.851]], "Si": [[5.303, 9.123, 7.39], [10.145, 8.983, 7.173], [8.207, 5.095, 10.187], [2.154, 3.415, 8.695], [10.397, 10.276, 4.553], [4.833, 3.05, 1.591], [9.948, 0.979, 1.898], [3.075, 6.046, 9.393], [5.234, 5.697, 5.382], [7.028, 1.776, 1.834], [9.244, 6.607, 1.988], [1.66, 7.509, 1.151], [1.12, 6.632, 6.863], [5.813, 5.108, 10.155], [3.19, 2.466, 6.143], [3.02, 9.378, 3.269], [8.073, 9.409, 2.678], [4.932, 4.108, 7.791], [4.22, 6.158, 1.764], [5.812, 7.932, 3.678], [8.578, 2.034, 5.813], [5.929, 1.382, 6.923], [0.654, 2.518, 4.105], [5.343, 0.033, 1.33], [0.464, 5.033, 0.029], [9.048, 0.651, 9.456], [6.738, 7.658, 0.874], [1.994, 6.727, 3.786], [0.715, 9.9, 9.824], [9.946, 5.279, 4.702], [2.358, 10.188, 6.149], [3.746, 7.577, 5.606], [10.046, 4.201, 7.691], [3.19, 4.042, 3.629], [2.715, 8.67, 8.112], [1.804, 2.544, 1.221], [5.708, 2.877, 4.512], [7.515, 4.269, 6.298], [9.521, 3.692, 2.081], [7.608, 9.497, 5.675]]}}, "notes_on_the_results": {"known_limit": "Over the 6 cells of amorphous Si₉₁B₉ oxynitride with 90% N, 3 of the 23 B atoms have only two neighbours. The learned potential's fast quench often leaves such atoms, so boron's coordination here, and the properties that depend on it, needn't be a real glass's. "}, "run_times": ["melt and quench on the learned potential PET-MAD-S 1.6 (with VASP's single points, to correct its pressure), 6 runs (99 to 103 atoms): 5,201 to 8,106 s each on 4 vCPUs (AMD EPYC).", "r²SCAN+rVV10 relaxation in VASP, 6 runs (99 to 103 atoms): 174 to 638 s each on 16 vCPUs (AMD EPYC, Intel Xeon).", "r²SCAN response to a field in VASP, 3 runs (101 atoms): 508 to 1,244 s each on 16 vCPUs (AMD EPYC).", "r²SCAN+rVV10 force constants in VASP, 3 runs (101 atoms): 414 to 963 s each on 16 vCPUs (AMD EPYC).", "r²SCAN+rVV10 elastic constants in VASP, 6 runs (99 to 103 atoms): 478 to 1,471 s each on 16 vCPUs (AMD EPYC).", "HSE06 levels in VASP, 4 runs (101 to 103 atoms): 94 to 512 s each on 16 vCPUs (AMD EPYC, Intel Xeon).", "r²SCAN optical spectrum in VASP, 4 runs (101 to 103 atoms): 313 to 686 s each on 16 vCPUs (AMD EPYC, Intel Xeon).", "r²SCAN response to a field in VASP, with no result: 245 s on 16 vCPUs (AMD EPYC)."]}